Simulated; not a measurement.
{"formula": "RaAgF6", "space_group": "R-3m", "property": "electric field gradients and quadrupole couplings", "method": {"name": "r²SCAN", "program": "dft", "known_error": "In our tests on 74 crystals, none a known magnet or with a U, 83 quadrupole couplings lay typically 10% from the measured ones, but small ones can be far off, and in four salts with nearly degenerate d orbitals Fe's Mössbauer splittings were mostly 1.6 to 3 times too large."}, "notes": ["The gradients are for atoms at rest. Vzz is the tensor's principal value of largest size.", "We haven't compared a gradient at Ra with measurement, so the known error doesn't cover it.", "The gradients are those of the magnetic state, whose order, uneven filling of the orbitals or slight distortion can give a site a gradient or an asymmetry that the structure's symmetry forbids. Where it makes a site's atoms differ, the largest is given.", "The values leave out spin–orbit coupling.", "The remaining notes are on the crystal's structure and ground state.", "Nearly all the compounds of Ra from which the hull is built are copies of like elements' compounds, so a missing competing phase is likelier than usual.", "Without a U, r²SCAN can turn an insulating oxide or halide with moments into a metal.", "r²SCAN can give a metal moments that are too large, or that the real one lacks, and can choose the wrong order."], "caution": "Some of these results are doubtful; see the notes after them.", "structure": {"cell": {"a": 7.661, "c": 7.371}, "sites": [["Ag", "3a", 0, 0, 0], ["Ra", "3b", 0, 0, 0.5], ["F", "18h", 0.1169, 0.8831, 0.167]], "relaxed_in": "r²SCAN", "starting_structure": "a guess, made by putting other elements into another crystal's structure, with its cell estimated from like compounds, by learned potentials and a fit to DFT's volumes"}, "values": {"sites": {"Ag": {"Vzz_1e21_V_per_m2": 0.36, "asymmetry": 0.0, "Vzz_axis": "along c"}, "Ra": {"Vzz_1e21_V_per_m2": -1.21, "asymmetry": 0.0}, "F": {"Vzz_1e21_V_per_m2": 21.9, "asymmetry": 0.15}}}, "ground_state": {"method": "r²SCAN", "program": "dft", "energy_above_hull_meV_per_atom": 0, "magnetic_order": "ferromagnetic", "kind_of_order_is_decided_in_this_method": false}, "notes_on_the_results": {"notes": ["By Löwdin's projections, Ag's d orbitals hold 8.79 electrons, and dxy + dx²−y² − (dxz + dyz)/2 − dz² is +0.07, with z along the axis of Vzz. These counts move charge from anions to cations, so they compare only between sites with like neighbours, and to about 0.03 electron. A positive imbalance makes Vzz more positive, but uneven p orbitals, which aren't counted, often outweigh it.", "At Ra and F, a coarser mesh of k-points may change the gradient by up to a quarter, or by 0.04 × 10²¹ V/m² where it is small.", "The remaining notes are on the crystal's structure and ground state.", "The magnetic order is undecided, since the lowest states are too close to rank with confidence.", "The Ag ions lie on a symmetry axis and, by a rough count from the net moment, may have their d level partly filled. Uniform strains that split it led to no clearly lower state, but no run started from a Jahn–Teller distortion that alternates from ion to ion. So r²SCAN could have missed a gap that needs such a distortion, or an order of the orbitals or charges."]}, "run_times": {"this_property": ["r²SCAN single point with electric field gradients, 2 runs (8 atoms, spin-polarised): 24 s (2,000 k-points) and 1.8 min (16×16×16 k-mesh) on 16 vCPUs.", "r²SCAN single point (8 atoms, 800 k-points, spin-polarised): 36 s on 16 vCPUs (Intel Xeon).", "Together these used 45 vCPU-minutes."]}}